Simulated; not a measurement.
{"formula": "WFeCo", "space_group": "Imma", "property": "orbital make-up of the electronic states", "method": {"name": "r²SCAN, with Löwdin's projections of the states", "program": "our DFT code", "known_error": "In our tests on 61 crystals, our DFT code and VASP agreed within 0.05 eV on a centre and 1 point on a share nine times in ten, but another choice of orbitals often changes a share by 10 to 60% of itself, and typically moves a centre by 0.1 eV, or by 0.3 for an early metal's d and 0.7 for a metal's p."}, "notes": ["Our DFT code projects the states on free atoms' orbitals, made orthogonal by Löwdin's method, and our own script averages over energy, so counts and shares are approximate.", "A shell's centre is the mean energy of the middle 80% of its filled states, over all its element's atoms, and its marks are the means around their 10% and 90% points. Its count includes its share of the bonds, so a formally empty shell has one too.", "Energies are from the Fermi level, and states are counted down to −12 eV, or −17 for W 5d. A shell may have gaps between its marks, so its centre is a mean and needn't be a level. Weight in a distant band can pull a mark far out, and the centre too.", "Densities of states are of both spins, and are converged to about 5%, except beside narrow peaks and in dips. Those at the Fermi level are averaged over about 0.1 eV, so beside a steep edge they take in its tail.", "The rest of the states lies in shells that aren't named, such as most elements' outer s, or in no orbital, as between the atoms. Most metals' empty p shells aren't projected on, so their neighbours' counts and shares take in part of that weight.", "These states are calculated without spin–orbit coupling, which would split W 5d.", "The remaining notes are on the crystal's structure and ground state.", "r²SCAN puts the magnetic metals Cr, Fe and Co too low in energy beside many of their compounds, so one that has been made can seem unstable, most of all where that element is among its competing phases.", "r²SCAN can give a metal moments that are too large, or that the real one lacks, and can choose the wrong order."], "structure": {"cell": {"a": 4.713, "b": 4.783, "c": 6.639}, "sites": [["W", "4e", 0, 0.25, 0.6243], ["Fe", "4c", 0.25, 0.25, 0.25], ["Co", "4a", 0, 0, 0]], "relaxed_in": "r²SCAN", "starting_structure": "a calculated one from the Alexandria database"}, "values": {"filled_shells": {"W 5d": {"electrons_per_atom": 5.1, "centre_eV": -2.7, "lower_mark_eV": -5.3, "upper_mark_eV": -0.5}, "Fe 3d": {"electrons_per_atom": 6.7, "centre_eV": -2.98, "lower_mark_eV": -5.1, "upper_mark_eV": -0.9}, "Co 3d": {"electrons_per_atom": 7.7, "centre_eV": -2.86, "lower_mark_eV": -4.9, "upper_mark_eV": -0.8}}, "states_at_the_fermi_level_per_eV_per_atom": 1.11, "mean_states_per_eV_per_atom_in_ranges_from_the_fermi_level": {"−1.5 to 0 eV": 0.92, "−0.3 to 0 eV": 0.99, "0 to 0.3 eV": 1.15, "0 to 1.5 eV": 0.89}, "shares_at_the_fermi_level_percent": {"W 5d": 36, "Co 3d": 33, "Fe 3d": 24, "the rest": 7}, "states_at_the_fermi_level_per_eV_per_atom_of_its_element": {"W 5d": 1.22, "Fe 3d": 0.79, "Co 3d": 1.1}}, "ground_state": {"method": "r²SCAN", "program": "our DFT code", "energy_above_hull_meV_per_atom": 254, "magnetic_order": "ferromagnetic"}, "notes_on_the_results": {"notes": ["Within 1.5 eV of the Fermi level the density of states, per eV and atom and averaged over about 0.1 eV, is highest (1.26) at −0.65 eV. Within 1.5 eV of the Fermi level it is lowest (0.63) at −1.20 eV."]}, "run_times": {"this_property": ["Our DFT code, r²SCAN single point with density of states (6 atoms, 9×9×9 k-mesh, 17×17×17 k-mesh for the density of states, spin-polarised): 44 s on 16 vCPUs (AMD EPYC)."]}}